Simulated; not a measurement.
{"formula": "Pu2Pt", "space_group": "Pnma", "property": "relaxed structure and formation energy", "method": {"name": "r²SCAN", "program": "dft", "known_error": "On compounds of Pa to Cm in our tests, with or without rVV10, it missed over 50 measured formation enthalpies by 0.07 to 0.08 eV per atom and 147 volumes by 2.2% on average."}, "notes": ["One compound that might be among its lowest competing phases, Pu₃₁Pt₂₀ (space group I4/mcm, with 102 atoms in its primitive cell), went uncalculated, so the energy above the hull may be too low.", "A learned potential took the relaxation's first steps, and DFT finished it. No distortion of lower symmetry was looked for, except any that an order of spins or orbitals brings, so the crystal may be unstable against one.", "The values with spin–orbit coupling rest on a further run, with no atom moved and the spins started along c. All the others leave it out. With Pa to Cm we haven't tested the coupling's effect on the formation energy against measurement, and it can differ much between functionals and between programs.", "The hull is built from a list of measured and predicted phases of these elements, in the same method. Most of those were relaxed by a learned potential and then loosely by DFT, which in a few left the potential's cell as it was.", "In our tests the cohesive energies of 22 transition metals missed by 0.4 eV per atom on average, and a compound carries its elements' errors in proportion.", "In our tests the cohesive energies of Th to Cm missed by up to 1 eV per atom.", "The density takes Pu's mass number as 244.", "The states at the Fermi level are averaged over about 0.1 eV.", "A label such as Pu1 counts that element's sites, in the structure's order.", "The formation energy is relative to distorted δ-Pu (not its usual form, antiferromagnetic in r²SCAN, unlike the real metal) and fcc Pt.", "A partly filled 5f shell has several states in r²SCAN, and a calculation can end in one that is up to 0.1 eV per atom above the lowest, with another gap and another ranking of the magnetic orders. In our tests, r²SCAN's volumes for metals with moments on plutonium ran from 6% too small to 10% too large.", "The moments on plutonium are the spins alone, without the orbital moment, which opposes the spin and is usually as large or larger. The real moments on plutonium, and their order, may be quite different, and in many such metals they vanish. With five 5f electrons plutonium's real moment is about 1 μB at most, and with six it is zero, so a larger spin here doesn't mean a larger real moment.", "Plutonium has no stable isotope, so this crystal is radioactive.", "DFT can miss strong correlation in the 5f bands of plutonium, so the real states at the Fermi level may be quite different.", "r²SCAN can give a metal moments that are too large, or that the real one lacks, and can choose the wrong order."], "caution": "Some of these results are doubtful; see the notes after them.", "values": {"formation_energy_eV_per_atom": -0.734, "energy_above_hull_meV_per_atom": 17, "cohesive_energy_eV_per_atom": 4.79, "band_gap_eV": 0.0, "states_at_fermi_level_per_eV_per_atom": 1.46, "unenhanced_sommerfeld_coefficient_mJ_per_K2_per_mol_of_atoms": 3.44, "density_g_per_cm3": 14.84, "volume_Å3_per_atom": 25.48, "magnetic_order": "ferromagnetic", "kind_of_order_is_decided_in_this_method": true, "net_moment_μB_per_formula_unit": 11.91, "formation_energy_with_spin_orbit_eV_per_atom": -0.681, "band_gap_with_spin_orbit_eV": 0.0, "states_at_fermi_level_with_spin_orbit_per_eV_per_atom": 2.1, "dimensions_of_bonding": 3, "is_polar": false, "nearest_neighbours_Å": {"Pu–Pt": 2.92}, "neighbours": {"Pu1": "5 Pt (2 at 3.01, 1 at 3.09 and 2 at 3.39 Å) and 6 Pu at 3.47 to 3.70 Å", "Pu2": "4 Pt (2 at 2.92, 1 at 2.94 and 1 at 3.25 Å) and 8 Pu at 3.28 to 3.70 Å [distorted cuboctahedron]", "Pt": "9 Pu at 2.92 to 3.39 Å"}, "lowest_mixture_of_other_formulas": [{"formula": "Pu4Pt3", "space_group": "I-43d", "share_of_atoms": 0.778, "formation_energy_eV_per_atom": -0.959, "structure_is_from": "Alexandria"}, {"formula": "Pu", "space_group": "C2/m", "share_of_atoms": 0.222, "formation_energy_eV_per_atom": -0.025, "lies_below_the_elements_reference": true, "structure_is_from": "the Materials Project"}], "energy_above_that_mixture_meV_per_atom": 17}, "structure": {"cell": {"a": 7.764, "b": 4.337, "c": 9.082}, "sites": [["Pu", "4c", 0.034, 0.25, 0.1715], ["Pu", "4c", 0.1417, 0.25, 0.5599], ["Pt", "4c", 0.2296, 0.25, 0.8753]], "relaxed_in": "r²SCAN", "before_relaxation": {"source": "a calculated one from the Open Quantum Materials Database", "left_out_as_compressed": true, "compared_with": "the relaxed cell, which is over 3% larger"}}, "notes_on_the_results": {"notes": ["No other structure of this formula was found to lie lower.", "Spin–orbit coupling's change in the states at the Fermi level is so large that it may come from a sharp peak in the density of states, and is then unreliable."]}, "run_times": {"relaxation_and_ground_state": ["r²SCAN single point (12 atoms, 36 k-points, spin-polarised): 7.7 min on 4 vCPUs (AMD EPYC).", "r²SCAN single point, 18 runs (spin-polarised): from 69 s (12 atoms, 168 k-points, light settings) to 16 min (24 atoms, 16 k-points) on 16 vCPUs (AMD EPYC), summing to 74 min.", "r²SCAN single point, 7 runs (24 atoms, spin-polarised): from 6.1 min (96 k-points, light settings) to 24 min (160 k-points) on 32 vCPUs (AMD EPYC), summing to 1.7 h.", "r²SCAN relaxation, 6 runs (spin-polarised): from 3.1 min (12 atoms, 120 k-points, 2 steps) to 68 min (12 atoms, 120 k-points, 17 steps) on 16 vCPUs (AMD EPYC), summing to 2.0 h.", "r²SCAN relaxation, 3 runs (24 atoms, spin-polarised): from 98 min (60 k-points, 9 steps) to 1.9 h (60 k-points, 13 steps) on 32 vCPUs (AMD EPYC), summing to 5.4 h.", "r²SCAN single point, with its SCF unconverged, 4 runs (24 atoms, spin-polarised): from 6.1 min (96 k-points, light settings) to 22 min (160 k-points) on 16 vCPUs (AMD EPYC), summing to 51 min.", "r²SCAN relaxation, with its SCF unconverged, 4 runs (spin-polarised): from 8.7 min (24 atoms, 60 k-points) to 17 min (12 atoms, 120 k-points, 5 steps) on 16 vCPUs (AMD EPYC), summing to 47 min.", "r²SCAN single point with band energies (12 atoms, 320 k-points, bands at 156 k-points, spin-polarised): 4.5 min on 16 vCPUs (AMD EPYC).", "r²SCAN single point with density of states (12 atoms, 72 k-points, 576-point k-mesh for the density of states, spin-polarised): 1.7 min on 16 vCPUs (AMD EPYC).", "r²SCAN+SOC single point with density of states (12 atoms, 72 k-points, 576-point k-mesh for the density of states): 19 min on 16 vCPUs (AMD EPYC).", "Together these used 312 vCPU-hours."]}}